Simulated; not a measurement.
{"material": "amorphous N₃₈H₃₀B₁₇Si₁₅ at 2.367 g/cm³", "nominal_atomic_percent": {"B": 17.0, "H": 30.0, "N": 38.0, "Si": 15.0}, "how_its_cells_were_made": "Learned potentials (NEPs) cooled 6 melts of about 126 atoms (starting temperature 4000 K) at 8.8 to 140 K/ps, at the stated density. Of several coolings of each, the amorphous one of lowest energy was annealed by the learned potential PET-MAD. The amorphous ones were 1 from NEP89 and 3 from the NEP fitted to PBEsol. VASP, in r²SCAN+rVV10 without spin, then relaxed each glass's atoms at 0 K. Springs hindered gas molecules from forming while it was hot. The density is an input. So fast a quench leaves far more dangling bonds than a real film has, and the composition may really crystallise or unmix.", "cell": "Number 3 of 4. One cell's values scatter about the glass's.", "atoms_in_the_cell": {"B": 21, "H": 38, "N": 47, "Si": 19}, "structure": {"method": "A learned potential's quench, last relaxed in r²SCAN+rVV10 by our DFT code.", "cubic_cell_side_angstrom": 10.074, "positions_angstrom": {"B": [[1.09, 3.3, 4.96], [8.22, 0.12, 8.29], [2.41, 8.65, 7.35], [8.67, 7.97, 2.4], [8.28, 0.1, 3.23], [4.92, 4.64, 7.05], [3.16, 0.47, 8.88], [5.16, 4.38, 4.69], [7.67, 6.06, 1.07], [3.72, 4.78, 8.89], [2.42, 3.5, 2.59], [0.14, 2.27, 6.79], [8.08, 5.82, 3.56], [6.12, 6.38, 5.86], [7.02, 8.43, 6.87], [2.75, 7.27, 4.99], [7.14, 8.14, 4.31], [9.97, 9.98, 1.42], [6.26, 8.57, 9.32], [5.25, 6.57, 0.4], [3.68, 5.46, 1.26]], "H": [[3.74, 6.42, 7.33], [8.79, 5.65, 5.46], [6.15, 1.61, 5.24], [6.25, 8.33, 2.33], [5.64, 3.05, 0.2], [4.6, 8.64, 0.54], [7.53, 3.33, 6.35], [4.05, 1.8, 0.15], [8.19, 1.25, 3.02], [7.49, 10.0, 0.25], [3.66, 8.68, 3.82], [8.96, 2.9, 2.93], [9.89, 9.31, 4.93], [7.54, 2.77, 4.06], [5.01, 2.97, 8.55], [7.63, 2.36, 0.83], [4.96, 0.07, 2.37], [8.75, 5.27, 0.68], [5.03, 9.65, 5.29], [3.82, 8.61, 5.96], [0.91, 2.81, 0.4], [2.38, 9.38, 0.71], [3.8, 1.67, 7.1], [9.14, 7.44, 4.34], [9.49, 7.25, 6.08], [1.65, 6.5, 9.91], [5.4, 7.52, 7.8], [7.06, 1.65, 7.31], [2.14, 0.4, 3.89], [2.76, 8.66, 2.14], [5.22, 0.91, 9.37], [8.39, 1.38, 5.45], [3.61, 1.7, 4.73], [0.89, 6.75, 1.64], [0.91, 7.57, 3.06], [4.35, 9.2, 7.87], [0.16, 4.04, 1.5], [1.11, 0.55, 6.1]], "N": [[1.36, 3.71, 3.6], [2.14, 3.41, 6.02], [4.87, 3.71, 5.91], [5.26, 3.71, 3.45], [4.89, 6.01, 1.95], [2.8, 9.54, 1.62], [1.82, 0.97, 8.98], [8.58, 2.31, 0.46], [0.09, 9.3, 0.18], [6.78, 7.64, 5.69], [1.03, 8.6, 7.75], [8.06, 9.39, 7.02], [8.37, 7.3, 3.69], [6.1, 8.23, 7.97], [0.99, 5.78, 7.45], [3.08, 2.26, 2.26], [8.43, 5.09, 4.7], [2.97, 8.07, 6.15], [8.03, 4.29, 8.57], [0.77, 6.66, 2.64], [5.39, 5.82, 4.71], [7.47, 5.34, 2.36], [7.55, 1.48, 8.18], [9.09, 9.35, 2.43], [3.38, 9.38, 8.1], [7.54, 9.63, 4.36], [2.43, 4.0, 9.09], [5.05, 3.99, 8.49], [2.69, 4.81, 2.06], [9.05, 7.02, 8.73], [6.02, 8.11, 3.3], [9.93, 3.0, 5.54], [4.25, 1.2, 9.45], [6.06, 5.63, 7.08], [0.33, 0.81, 6.69], [5.66, 3.16, 1.2], [2.11, 5.98, 4.94], [3.98, 5.76, 9.99], [7.52, 9.37, 9.52], [0.55, 1.16, 1.88], [3.6, 5.42, 7.36], [3.42, 7.69, 3.78], [6.55, 5.86, 0.05], [5.4, 8.07, 0.3], [5.36, 0.82, 2.93], [0.04, 2.77, 8.15], [8.31, 7.38, 1.2]], "Si": [[6.51, 5.03, 8.62], [2.12, 0.82, 2.45], [8.93, 0.04, 5.73], [9.72, 2.66, 1.71], [5.97, 4.58, 2.12], [0.36, 10.07, 8.53], [9.13, 5.36, 9.3], [8.3, 3.42, 5.12], [8.86, 8.24, 9.92], [4.91, 6.88, 3.45], [5.97, 0.37, 4.47], [1.69, 5.42, 3.35], [8.54, 2.67, 8.85], [1.44, 2.6, 9.15], [4.8, 2.37, 2.49], [3.64, 2.54, 5.93], [2.15, 5.09, 6.43], [0.08, 7.24, 7.39], [1.27, 5.3, 9.13]]}}, "density": {"method": "It's an input.", "g_per_cm3": 2.37}, "pressure": {"method": "The static pressure at that density, in r²SCAN+rVV10 by our DFT code.", "known_error": "It was within 1.5 GPa of VASP's in 19 films. It depends on the quench, and isn't a prediction of a deposited film's stress.", "gpa": 6.7}, "thermal_conductivity": {"method": "Calculated by the harmonic theory of Allen and Feldman, in r²SCAN+rVV10 without spin, by our plane-wave PAW DFT code. That relaxed the cell's atoms again at its volume, to 0.003 eV/Å, and found its force constants by perturbation theory, at 500 eV and the k-point (¼, ¼, ¼). They were interpolated to 4×4×4 wavevectors, with the long-ranged forces of the Born charges. A mode's diffusivity sums its couplings to the others by the heat flux, and we gave that sum's delta function a Gaussian's standard deviation of 2 meV, which is four spacings of the lower half of the modes. The modes have Bose–Einstein statistics, and the structure is frozen at every temperature. Anharmonicity, the long free paths of sound waves, any electrons' heat and a film's interfaces are left out.", "known_error": "It failed its check, and can read far too low. For 17 films of silicon nitride, silicon and carbon at room temperature, it gave a median 0.7 of the measured value, and 0.4 to 1.0 for eight in ten. It told them apart no better than one constant does. Hydrogenated silicon came out at a third of the measured value, and a bulk diamond-like carbon at under a tenth. Three carbon films read 0.8 to 1.5 at room temperature, and 0.4 to 0.9 at 100 K.", "at_300_k_w_per_m_k": 0.984, "along_x_y_and_z_at_300_k_w_per_m_k": [0.929, 0.962, 1.06], "by_temperature_w_per_m_k": {"100 K": 0.382, "150 K": 0.587, "200 K": 0.75, "250 K": 0.88, "300 K": 0.984, "400 K": 1.14, "500 K": 1.23, "600 K": 1.3}}, "dielectric_response": {"method": "Perturbation theory in r²SCAN+rVV10 by our DFT code, on a shifted 2×2×2 mesh, with the ions' part from the harmonic modes at Γ. One soft mode can dominate that part in a cell.", "known_error": "These weren't checked against measurements, and defect levels in a quenched cell's gap can inflate them. In 16 cells the electronic constant was a median 7% above that of a method in VASP, and the static one 11%.", "electronic_dielectric_constant": 3.87, "static_dielectric_constant": 7.13, "mean_born_charges_e": {"B": 2.02, "H": 0.01, "N": -2.09, "Si": 2.91}}, "notes_on_the_results": {"remarks": ["2 of the 6 melts ended with crystallites or stacked layers, and are left out."]}, "run_times": ["r²SCAN+rVV10 relaxation, perturbation theory with a field and Allen–Feldman sums in our DFT code (125 atoms): 647 s on 16 vCPUs (AMD EPYC)."]}